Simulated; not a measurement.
{"series": "Ions by the loss of H from SiHₙI, in the gas", "what_changes": "the number of H ligands, n", "about": "These values are gathered from the members' own records, and the series may have further members that aren't given here. A pair of members is compared in the methods that have both. The methods disagree on it if two put it in opposite orders, each by more than any stated margin, and it's otherwise too close to tell if one is within that margin. Signs are counted likewise. A percentage is null where the mean size is within the margin. Agreement between methods doesn't show that they're right.", "quantities": [{"quantity": "the threshold at 0 K of dissociative attachment, with the electron on what is lost, in eV", "methods_and_checks": ["A threshold is the least energy that an electron has to bring for the parts at rest, with no barrier or resonance calculated, and a negative one means that the step gives out energy. Single points in PySCF, in a triple-zeta basis with diffuse functions (quadruple zeta for CCSD(T)), on ωB97X-D3(BJ) structures, with a shared spin–orbit shift and, unless the value is vertical, zero-point energy. A member may never have been made. Each ion has the lowest form that any start reached. Other isomers weren't searched for, and may lie lower. Thresholds of attachment aren't checked against measurements."], "members": [{"member": "e⁻ + SiHI → SiI + H⁻", "ωB97M-V": 2.33, "PBE0-D3(BJ)": 2.31, "r²SCAN-D4": 2.23, "B2GP-PLYP-D3(BJ)": 2.44, "CCSD(T)": 2.32}, {"member": "e⁻ + SiH2I → SiHI + H⁻", "ωB97M-V": 1.63, "PBE0-D3(BJ)": 1.98, "r²SCAN-D4": 2.04, "B2GP-PLYP-D3(BJ)": 1.99, "CCSD(T)": 1.77}, {"member": "e⁻ + SiH3I → SiH2I + H⁻", "ωB97M-V": 3.06, "PBE0-D3(BJ)": 3.02, "r²SCAN-D4": 2.92, "B2GP-PLYP-D3(BJ)": 3.2, "CCSD(T)": 3.09}], "agreement": {"margin": 0.05, "all methods": {"on_each_member's_sign": {"agree": 3, "disagree": 0}, "on_each_pair's_order": {"agree": 3, "disagree": 0}}, "PBE0-D3(BJ) against ωB97M-V": {"on_each_member's_sign": {"agree": 3, "disagree": 0}, "on_each_pair's_order": {"agree": 3, "disagree": 0}, "mean_difference": 0.0967, "mean_absolute_difference_as_percent_of_the_mean_size": 5.8, "mean_absolute_difference_in_changes_between_members_as_percent_of_their_mean_size": 27.3}, "r²SCAN-D4 against ωB97M-V": {"on_each_member's_sign": {"agree": 3, "disagree": 0}, "on_each_pair's_order": {"agree": 3, "disagree": 0}, "mean_difference": 0.0567, "mean_absolute_difference_as_percent_of_the_mean_size": 9.3, "mean_absolute_difference_in_changes_between_members_as_percent_of_their_mean_size": 38.5}, "B2GP-PLYP-D3(BJ) against ωB97M-V": {"on_each_member's_sign": {"agree": 3, "disagree": 0}, "on_each_pair's_order": {"agree": 3, "disagree": 0}, "mean_difference": 0.203, "mean_absolute_difference_as_percent_of_the_mean_size": 8.7, "mean_absolute_difference_in_changes_between_members_as_percent_of_their_mean_size": 17.5}, "CCSD(T) against ωB97M-V": {"on_each_member's_sign": {"agree": 3, "disagree": 0}, "on_each_pair's_order": {"agree": 3, "disagree": 0}, "mean_difference": 0.0533, "mean_absolute_difference_as_percent_of_the_mean_size": 2.6, "mean_absolute_difference_in_changes_between_members_as_percent_of_their_mean_size": 10.5}}}, {"quantity": "the threshold at 0 K of dissociative ionisation, in eV", "methods_and_checks": ["A threshold is the least energy that an electron has to bring for the parts at rest, with no barrier or resonance calculated, and a negative one means that the step gives out energy. Single points in PySCF, in a triple-zeta basis with diffuse functions (quadruple zeta for CCSD(T)), on ωB97X-D3(BJ) structures, with a shared spin–orbit shift and, unless the value is vertical, zero-point energy. A member may never have been made. Each ion has the lowest form that any start reached. Other isomers weren't searched for, and may lie lower. The check that follows covers only the members that are marked as within it. On 16 measured thresholds of dissociative ionisation (of halomethanes, three hydrides and three carbonyls), ωB97M-V is off by a mean of 0.25 eV (2.1%), which passes the limit of 3% that was set beforehand, as do its trends."], "members": [{"member": "e⁻ + SiHI → SiI⁺ + H + 2 e⁻", "ωB97M-V": 10.18, "PBE0-D3(BJ)": 10.22, "r²SCAN-D4": 10.26, "B2GP-PLYP-D3(BJ)": 10.1, "CCSD(T)": 10.22}, {"member": "e⁻ + SiH2I → SiHI⁺ + H + 2 e⁻", "ωB97M-V": 11.19, "PBE0-D3(BJ)": 11.21, "r²SCAN-D4": 11.26, "B2GP-PLYP-D3(BJ)": 11.14, "CCSD(T)": 11.26}, {"member": "e⁻ + SiH3I → SiH2I⁺ + H + 2 e⁻", "ωB97M-V": 11.39, "PBE0-D3(BJ)": 11.33, "r²SCAN-D4": 11.39, "B2GP-PLYP-D3(BJ)": 11.29, "CCSD(T)": 11.42}], "agreement": {"margin": 0.05, "all methods": {"on_each_member's_sign": {"agree": 3, "disagree": 0}, "on_each_pair's_order": {"agree": 3, "disagree": 0}}, "PBE0-D3(BJ) against ωB97M-V": {"on_each_member's_sign": {"agree": 3, "disagree": 0}, "on_each_pair's_order": {"agree": 3, "disagree": 0}, "mean_difference": 0.0, "mean_absolute_difference_as_percent_of_the_mean_size": 0.4, "mean_absolute_difference_in_changes_between_members_as_percent_of_their_mean_size": 8.3}, "r²SCAN-D4 against ωB97M-V": {"on_each_member's_sign": {"agree": 3, "disagree": 0}, "on_each_pair's_order": {"agree": 3, "disagree": 0}, "mean_difference": 0.05, "mean_absolute_difference_as_percent_of_the_mean_size": 0.5, "mean_absolute_difference_in_changes_between_members_as_percent_of_their_mean_size": 6.6}, "B2GP-PLYP-D3(BJ) against ωB97M-V": {"on_each_member's_sign": {"agree": 3, "disagree": 0}, "on_each_pair's_order": {"agree": 3, "disagree": 0}, "mean_difference": -0.0767, "mean_absolute_difference_as_percent_of_the_mean_size": 0.7, "mean_absolute_difference_in_changes_between_members_as_percent_of_their_mean_size": 4.1}, "CCSD(T) against ωB97M-V": {"on_each_member's_sign": {"agree": 3, "disagree": 0}, "on_each_pair's_order": {"agree": 3, "disagree": 0}, "mean_difference": 0.0467, "mean_absolute_difference_as_percent_of_the_mean_size": 0.4, "mean_absolute_difference_in_changes_between_members_as_percent_of_their_mean_size": 3.3}}}, {"quantity": "the threshold at 0 K of dissociative attachment, with the electron on what remains, in eV", "methods_and_checks": ["A threshold is the least energy that an electron has to bring for the parts at rest, with no barrier or resonance calculated, and a negative one means that the step gives out energy. Single points in PySCF, in a triple-zeta basis with diffuse functions (quadruple zeta for CCSD(T)), on ωB97X-D3(BJ) structures, with a shared spin–orbit shift and, unless the value is vertical, zero-point energy. A member may never have been made. Each ion has the lowest form that any start reached. Other isomers weren't searched for, and may lie lower. Thresholds of attachment aren't checked against measurements."], "members": [{"member": "e⁻ + SiHI → SiI⁻ + H", "ωB97M-V": 1.67, "PBE0-D3(BJ)": 1.32, "r²SCAN-D4": 1.28, "B2GP-PLYP-D3(BJ)": 1.51, "CCSD(T)": 1.52}, {"member": "e⁻ + SiH2I → SiHI⁻ + H", "ωB97M-V": 0.99, "PBE0-D3(BJ)": 0.97, "r²SCAN-D4": 1.04, "B2GP-PLYP-D3(BJ)": 1.05, "CCSD(T)": 1.01}, {"member": "e⁻ + SiH3I → SiH2I⁻ + H", "ωB97M-V": 1.57, "PBE0-D3(BJ)": 1.53, "r²SCAN-D4": 1.59, "B2GP-PLYP-D3(BJ)": 1.65, "CCSD(T)": 1.63}], "agreement": {"margin": 0.05, "all methods": {"on_each_member's_sign": {"agree": 3, "disagree": 0}, "on_each_pair's_order": {"agree": 2, "disagree": 1}}, "PBE0-D3(BJ) against ωB97M-V": {"on_each_member's_sign": {"agree": 3, "disagree": 0}, "on_each_pair's_order": {"agree": 2, "disagree": 1}, "mean_difference": -0.137, "mean_absolute_difference_as_percent_of_the_mean_size": 9.7, "mean_absolute_difference_in_changes_between_members_as_percent_of_their_mean_size": 48.5}, "r²SCAN-D4 against ωB97M-V": {"on_each_member's_sign": {"agree": 3, "disagree": 0}, "on_each_pair's_order": {"agree": 2, "disagree": 1}, "mean_difference": -0.107, "mean_absolute_difference_as_percent_of_the_mean_size": 10.9, "mean_absolute_difference_in_changes_between_members_as_percent_of_their_mean_size": 64.7}, "B2GP-PLYP-D3(BJ) against ωB97M-V": {"on_each_member's_sign": {"agree": 3, "disagree": 0}, "on_each_pair's_order": {"agree": 2, "disagree": 1}, "mean_difference": -0.00667, "mean_absolute_difference_as_percent_of_the_mean_size": 7.1, "mean_absolute_difference_in_changes_between_members_as_percent_of_their_mean_size": 35.3}, "CCSD(T) against ωB97M-V": {"on_each_member's_sign": {"agree": 3, "disagree": 0}, "on_each_pair's_order": {"agree": 2, "disagree": 1}, "mean_difference": -0.0233, "mean_absolute_difference_as_percent_of_the_mean_size": 5.4, "mean_absolute_difference_in_changes_between_members_as_percent_of_their_mean_size": 30.9}}}]}